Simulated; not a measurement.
{"formula": "Ag2AlBS4", "space_group": "I-4", "property": "point defect", "of": {"defect": "Ni on Al's site"}, "method": {"name": "HSE06 supercell at one k-point, with the atoms held where r²SCAN left them after a search in PBEsol, and corrected for its size", "program": "VASP 6.6.1, with our DFT code for the band gap and the permittivities, and pydefect 0.10.1 for the correction", "known_error": "Twelve levels of V to Ni in five semiconductors, none an oxide or halide, lay 0.2 eV too near the valence band on average and up to 0.75."}, "notes": ["Charges from +3 to −3 were calculated, in a supercell of 48 atoms whose images lie 10.0 Å apart. There, at one mean-value k-point, away from Γ, VASP relaxed 33 defect structures with PBEsol, and then, with r²SCAN, the best at each charge that the defect held. A relaxation stops, often at its first step in the second functional, once it is predicted to gain under 4 meV more in the first or 8 meV in the second, and that gain is counted. One that runs out of steps may have up to 50 meV left. The size correction (after Kumagai and Oba) uses a static permittivity of 8.0 to 8.7 by axis.", "VASP then ran HSE06 on five of the defect's structures and on the perfect cell, with the atoms held. Those are the states that were stable in r²SCAN or might become so, with any other spin that lay lowest in PBEsol but that neither of the two could hold, and the hybrid hasn't tested any other charge. The valence-band top is the perfect cell's highest level, moved by r²SCAN's step from its k-point to the true top, and the gap of 3.2 eV is HSE06's by our DFT code.", "Where Ni has a partly filled d or f shell, its levels are less sure, since its structures and spins come from semilocal functionals, and a hybrid too can misplace such a shell.", "Only the nearest neighbours are listed, so longer bonds may be left out.", "The remaining notes are on the crystal's structure and ground state.", "r²SCAN puts Cu's and Ag's filled d levels too high, so such a compound's gap is typically 0.6 to 1.1 eV too narrow, and can close."], "caution": "Some of these results are doubtful; see the notes after them.", "structure": {"cell": {"a": 5.59, "c": 9.546}, "sites": [["Ag", "2a", 0, 0, 0], ["Ag", "2c", 0, 0.5, 0.25], ["Al", "2b", 0, 0, 0.5], ["B", "2d", 0, 0.5, 0.75], ["S", "8g", 0.1821, 0.2784, 0.6353]], "relaxed_in": "r²SCAN", "starting_structure": "a calculated one from the Alexandria database"}, "values": {"host_band_gap_eV": 3.23, "stable_charges": null, "transition_levels": [{"charges": "+1/0", "above_valence_band_eV": null, "below_conduction_band_eV": null}, {"charges": "0/-1", "above_valence_band_eV": 0.56, "below_conduction_band_eV": 2.67}, {"charges": "-1/-2", "above_valence_band_eV": 2.59, "below_conduction_band_eV": 0.64}]}, "ground_state": {"method": "r²SCAN", "program": "our DFT code", "energy_above_hull_meV_per_atom": 28, "magnetic_order": "none"}, "notes_on_the_results": {"notes": ["A carrier is widely spread in the hybrid. In so small a cell its exchange with itself and the size correction then make its level too deep, so that isn't settled.", "As the Fermi level rises through the gap, the defect's charge seems to go from +1 to 0, then −1, then −2. (+1/0) isn't settled, and came out 0.02 eV above the valence-band top and 3.21 eV below the conduction-band bottom. (0/−1) lies 0.56 eV above the valence-band top and 2.67 eV below the conduction-band bottom. (−1/−2) lies 2.59 eV above the valence-band top and 0.64 eV below the conduction-band bottom.", "Counting from the valence-band top, the study from r²SCAN's energies, in the same gap, has (+1/0) at 0.41 eV; (0/−1) at 1.16 eV; (−1/−2) at 2.62 eV.", "At a charge of −1, with two unpaired electrons and 83% of the atoms' spin on one Ni, it has 4 S at 2.26 to 2.30 Å, where Al had 4 S at 2.26 Å. At a charge of −2, with one unpaired electron and 92% of the atoms' spin on one Ni, it has 4 S at 2.23 to 2.29 Å, where Al had 4 S at 2.26 Å. At a charge of 0, with three unpaired electrons and 60% of the atoms' spin on one Ni, it has 4 S at 2.24 Å, where Al had 4 S at 2.26 Å. At a charge of +1, with four unpaired electrons and 45% of the atoms' spin on one Ni, it has 4 S at 2.24 Å, where Al had 4 S at 2.26 Å.", "At a charge of +1 a carrier has a wide orbital, which in so small a cell gains up to 0.15 eV too much by exchange with itself, so it may be bound that much less.", "HSE06 often makes so wide a gap too narrow, by a few tenths of an eV or, in the widest, by over 2 eV, so levels may lie further from one edge or both than is given, and one just inside the true gap may be missed."]}, "run_times": {"this_property": ["Our DFT code, r²SCAN single point (8 atoms, 4×4×4 k-mesh): 12 s on 4 vCPUs (AMD EPYC 7R43).", "Our DFT code, HSE06 single point with band energies (8 atoms, 4×4×4 k-mesh, bands at 1 k-point): 19 s on 16 vCPUs (Intel Xeon).", "Our DFT code, r²SCAN single point with band energies (8 atoms, 128 k-points, bands at 4 k-points): 8 s on 4 vCPUs (Intel Xeon Platinum 8488C).", "Our DFT code, r²SCAN DFPT Γ-point phonons, permittivity and Born charges with their ground state (8 atoms, 5×5×5 k-mesh, further k-points of its own for the field's response): 19 s on 16 vCPUs (AMD EPYC).", "pydefect, finite-size charge corrections, 41 runs: 1 to 3 s each on 4 vCPUs, summing to 83 s.", "Its runs, timed or not, include those on the perfect crystal, and the semilocal search for the defect's structures."]}}